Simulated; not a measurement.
{"formula": "Na3Ca2NpS6", "space_group": "C2/m", "property": "magnetic ground state among collinear orders", "method": {"name": "r²SCAN", "program": "dft", "known_error": "On compounds of Ce, Yb and the actinides in our tests, it told rightly whether a magnet has a net moment or is an antiferromagnet in 29 of 41, and gave moments to 30 of 43 that have no magnetic order."}, "notes": ["The moments are spins alone, and a site's is that within a sphere whose radius is about 0.4 of its atom's shortest bond.", "A label such as S1 counts that element's sites, in the structure's order.", "A partly filled 5f shell has several states in r²SCAN, and a calculation can end in one that is up to 0.1 eV per atom above the lowest, with another gap and another ranking of the magnetic orders.", "The moments on neptunium are the spins alone, without the orbital moment, which opposes the spin and is usually as large or larger. The real moments on neptunium, and their order, may be quite different, or they may vanish.", "r²SCAN puts the filled 5f levels of neptunium too high and the empty ones too low, so the real gap may be much wider than r²SCAN's."], "caution": "Some of these results are doubtful; see the notes after them.", "values": {"magnetic_order": "ferromagnetic", "kind_of_order_is_decided_in_this_method": false, "net_moment_μB_per_formula_unit": 2.0, "magnetisation_T": 0.085, "site_moments_μB": {"Np": 2.38, "S1": -0.09, "S2": -0.07}, "list_of_orders": [{"order": "spins opposed in 2/3 of the Np–Np pairs at 6.93 Å and none at 6.99 Å", "energy_meV_per_magnetic_atom": -26}, {"order": "spins opposed in 2/3 of the Np–Np pairs at 6.93 Å and all at 6.99 Å", "energy_meV_per_magnetic_atom": -2.4}, {"order": "parallel spins", "energy_meV_per_magnetic_atom": 0}, {"order": "spins opposed in none of the Np–Np pairs at 6.93 Å and all at 6.99 Å", "energy_meV_per_magnetic_atom": 0.2}]}, "structure": {"cell": {"a": 6.965, "b": 12.014, "c": 6.961, "beta": 109.37}, "sites": [["Na", "2a", 0, 0, 0], ["Na", "4g", 0, 0.3312, 0], ["Ca", "4h", 0, 0.1674, 0.5], ["Np", "2d", 0, 0.5, 0.5], ["S", "4i", 0.2634, 0, 0.7243], ["S", "8j", 0.2344, 0.3438, 0.7305]], "relaxed_in": "r²SCAN", "starting_structure": "a calculated one from the Alexandria database"}, "ground_state": {"method": "r²SCAN", "program": "dft", "energy_above_hull_meV_per_atom": 17}, "notes_on_the_results": {"notes": ["By their coarse meshes of k-points, the list's energies can be several meV off.", "The magnetic order is undecided, since the states that were compared may fill their orbitals differently. The values are for the one that ends lowest.", "This is the lowest state found from seven collinear starts. The list's distances and energies, per Np, are from rougher runs with fewer k-points, on the structure relaxed from parallel spins. With the two compared states relaxed and with the full k-points, the best other state lies 1.4 meV per Np higher. The list leaves out further states, from −2.8 up.", "The rougher runs and the final ones disagree by far more than their k-points explain, so they probably reached different fillings of the orbitals. So the differences from parallel spins in the list aren't couplings of the spins, and the order is in doubt.", "Its bands and formation energy have no values with spin–orbit coupling, since the further runs for that didn't find the crystal's gap again, even without the coupling.", "The sizes of their spin moments in μB with the coupling, and in brackets without it, are: Np 2.18 (2.36), net 1.90 (2.00) per formula unit."]}}